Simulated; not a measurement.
{"formula": "Sr3Au8In3", "space_group": "C2/m", "property": "electric field gradients and quadrupole couplings", "method": {"name": "r²SCAN", "program": "dft", "known_error": "These runs use's own PAW data, which differ from the ground state's."}, "notes": ["The gradients are for atoms at rest. Vzz is the tensor's principal value of largest size. A coupling is the size of eQVzz/h, for the isotope's tabulated quadrupole moment Q (Stone, IAEA, INDC(NDS)-0833, 2021). A site's number counts its element's sites in the structure's order.", "Spin–orbit coupling is left out, which can move the gradients at and beside Au and In. In our tests it moved some heavy elements' by next to nothing, and Bi's in Bi₂Se₃ by over half."], "caution": "Some of these results are doubtful; see the notes after them.", "values": {"sites": {"Sr1": {"Vzz_1e21_V_per_m2": -4.55, "asymmetry": 0.17, "isotope": "87Sr", "quadrupole_coupling_size_MHz": 33.6, "highest_NQR_line_MHz": 5.58}, "Sr2": {"Vzz_1e21_V_per_m2": 1.73, "asymmetry": 0.78, "isotope": "87Sr", "quadrupole_coupling_size_MHz": 12.8, "highest_NQR_line_MHz": 2.02}, "Au1": {"Vzz_1e21_V_per_m2": 27.0, "asymmetry": 0.44, "Vzz_axis": "at 84° to its shortest bond (to In)", "isotope": "197Au", "quadrupole_coupling_size_MHz": 358, "highest_NQR_line_MHz": 184}, "Au2": {"Vzz_1e21_V_per_m2": 19.7, "asymmetry": 0.29, "Vzz_axis": "at 60° to its shortest bond (to In)", "isotope": "197Au", "quadrupole_coupling_size_MHz": 260, "highest_NQR_line_MHz": 132}, "Au3": {"Vzz_1e21_V_per_m2": 31.3, "asymmetry": 0.41, "Vzz_axis": "at 81° to its shortest bond (to In)", "isotope": "197Au", "quadrupole_coupling_size_MHz": 415, "highest_NQR_line_MHz": 213}, "Au4": {"Vzz_1e21_V_per_m2": 16.9, "asymmetry": 0.16, "Vzz_axis": "at 85° to its shortest bond (to Au)", "isotope": "197Au", "quadrupole_coupling_size_MHz": 224, "highest_NQR_line_MHz": 112}, "In1": {"Vzz_1e21_V_per_m2": 7.55, "asymmetry": 0.43, "isotope": "115In", "quadrupole_coupling_size_MHz": 141, "highest_NQR_line_MHz": 23.1}, "In2": {"Vzz_1e21_V_per_m2": -6.97, "asymmetry": 0.2, "isotope": "115In", "quadrupole_coupling_size_MHz": 130, "highest_NQR_line_MHz": 21.6}}}, "structure": {"cell": {"a": 17.148, "b": 4.577, "c": 9.786, "beta": 120.28}, "sites": [["Sr", "2a", 0, 0, 0], ["Sr", "4i", 0.301, 0, 0.3546], ["Au", "4i", 0.112, 0, 0.3737], ["Au", "4i", 0.1319, 0, 0.8235], ["Au", "4i", 0.3567, 0, 0.7505], ["Au", "4i", 0.4881, 0, 0.2963], ["In", "2c", 0, 0, 0.5], ["In", "4i", 0.32, 0, 0.9888]], "relaxed_in": "r²SCAN", "starting_structure": "a guess, made by putting other elements into another crystal's structure, and relaxing or resizing it with learned potentials"}, "ground_state": {"method": "r²SCAN", "program": "dft", "energy_above_hull_meV_per_atom": 2, "magnetic_order": "none"}, "notes_on_the_results": {"notes": ["By Löwdin's projections in the DFT code, Au1's d orbitals hold 9.70 electrons, and dxy + dx²−y² − (dxz + dyz)/2 − dz² is −0.03, with z along the axis of Vzz; Au2's d orbitals hold 9.66 electrons, and dxy + dx²−y² − (dxz + dyz)/2 − dz² is −0.05, with z along the axis of Vzz; Au3's d orbitals hold 9.70 electrons, and dxy + dx²−y² − (dxz + dyz)/2 − dz² is −0.03, with z along the axis of Vzz. These counts move charge from anions to cations, so they compare only between sites with like neighbours, and to about 0.03 electron. A positive imbalance makes Vzz more positive, but uneven p orbitals, which aren't counted, often outweigh it.", "The gradient at Au1, Au2, Au3 and Au4 is less sure than the known error says. Those of linear gold(I) were 11 to 38% too small, and those of square-planar gold(III) up to 1.9 mm/s off, most of all where the measured one is near zero.", "At Sr1, Sr2, In1 and In2, a coarser mesh of k-points may change the gradient by up to a quarter, or by 0.04 × 10²¹ V/m² where it is small."]}, "run_times": {"this_property": ["r²SCAN single point with electric field gradients (14 atoms, 675 k-points): 86 s on 16 vCPUs (Intel Xeon).", "r²SCAN single point with electric field gradients on a coarser k-mesh as a check (14 atoms, 288 k-points): 91 s on 4 vCPUs (Intel Xeon).", "r²SCAN single point (14 atoms, 288 k-points): 23 s on 16 vCPUs (AMD EPYC).", "Together these used 35 vCPU-minutes."]}}